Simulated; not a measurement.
{"formula": "Th6Mg23", "space_group": "Fm-3m", "property": "phonon spectrum", "method": {"name": "harmonic phonons by finite displacements in r²SCAN", "program": "The DFT code for the forces and phonopy 4.13 for the interpolation, with our own scripts for the force constants and sums", "known_error": "In our tests on crystals that r²SCAN makes metals without moments, the entropy at 298 K was typically 2% from the measured one and at worst 13% too low (13 crystals), the highest optical frequency at Γ, without any longitudinal shift, typically 4% and at worst 14% (14), and the zone's boundary wasn't tested."}, "notes": ["The force constants are from frozen waves at 3 distinct wavevectors, on a superlattice that is at least 20 Å across. The softest waves were calculated again with more k-points.", "The electrons are smeared by 0.15 eV, which weakens any anomaly that comes from the Fermi surface.", "The sums over the modes are given whether or not the crystal survives to each temperature, and leave out anharmonicity, thermal expansion and the electrons' part.", "The k-points can move a metal's low modes far: in our tests a denser mesh raised one by half in one metal, and made a large imaginary one real in another.", "An instability that the Fermi surface causes between the calculated wavevectors could be missed, as could a weak one to a uniform strain.", "The Debye temperature is that of a Debye spectrum with the same mean frequency, and can lie far from the usual one, which rests on the sound waves.", "The dispersion's lines are in the reciprocal axes of the conventional cell, and run from Γ up to the wave that doubles the primitive cell. A point with * is interpolated, which is least sure for the lowest branches, and can make a real mode imaginary.", "The vibrations are calculated without spin–orbit coupling, which can shift them with such heavy atoms."], "structure": {"cell": {"a": 14.291}, "sites": [["Th", "24e", 0.3142, 0, 0], ["Mg", "4a", 0, 0, 0], ["Mg", "24d", 0, 0.25, 0.25], ["Mg", "32f", 0.1199, 0.1199, 0.1199], ["Mg", "32f", 0.3292, 0.3292, 0.3292]], "relaxed_in": "r²SCAN", "starting_structure": "a calculated one from the Materials Project"}, "values": {"has_imaginary_modes": false, "highest_frequency_cm-1": 322, "optical_frequencies_at_gamma_cm-1": [30, 30, 59, 59, 59, 65, 65, 65, 75, 75, 75, 75, 76, 76, 76, 100, 100, 100, 109, 109, 109, 134, 134, 134, 137, 137, 137, 142, 142, 152, 152, 152, 154, 154, 154, 166, 166, 166, 168, 168, 168, 168, 178, 178, 178, 179, 179, 179, 193, 193, 193, 198, 198, 198, 203, 209, 219, 219, 219, 221, 221, 221, 224, 224, 224, 231, 232, 241, 241, 253, 253, 253, 265, 265, 265, 267, 267, 267, 269, 316, 316, 316, 322, 322], "frequencies_at_zone_boundary_cm-1": {"X": [16, 34, 44, 44, 49, 59, 59, 64, 65, 67, 67, 68, 68, 68, 72, 73, 73, 77, 105, 105, 109, 117, 117, 120, 128, 128, 128, 128, 133, 136, 139, 144, 153, 153, 158, 159, 159, 159, 165, 165, 166, 167, 168, 170, 175, 175, 176, 178, 178, 180, 180, 185, 189, 189, 192, 196, 204, 204, 204, 211, 211, 216, 217, 219, 221, 222, 222, 223, 227, 230, 230, 240, 250, 250, 256, 256, 265, 270, 270, 279, 279, 298, 312, 312, 313, 313, 322], "L": [27, 27, 36, 36, 52, 55, 55, 65, 66, 66, 67, 67, 70, 71, 74, 75, 75, 80, 100, 100, 114, 116, 116, 116, 128, 131, 131, 131, 134, 134, 144, 144, 145, 147, 147, 160, 160, 161, 165, 165, 167, 168, 168, 170, 176, 176, 180, 180, 180, 184, 184, 185, 185, 189, 196, 198, 198, 203, 205, 209, 209, 211, 216, 216, 222, 228, 228, 232, 232, 233, 233, 238, 238, 257, 257, 262, 262, 266, 270, 273, 273, 299, 301, 318, 318, 319, 319]}, "dispersion_cm-1": {"(ζ, 0, 0)": {"ζ = 0": [0, 0, 0, 30, 30, 59, 59, 59, 65, 65, 65, 75, 75, 75, 75, 76, 76, 76, 100, 100, 100, 109, 109, 109, 133, 133, 133, 137, 137, 137, 142, 142, 152, 152, 152, 154, 154, 154, 166, 166, 166, 168, 168, 168, 168, 178, 178, 178, 179, 179, 179, 193, 193, 193, 198, 198, 198, 203, 209, 219, 219, 219, 221, 221, 221, 224, 224, 224, 231, 232, 241, 241, 253, 253, 253, 265, 265, 265, 267, 267, 267, 269, 316, 316, 316, 322, 322], "ζ = 1/2*": [24, 31, 31, 32, 40, 58, 58, 65, 65, 65, 66, 71, 71, 72, 72, 75, 75, 77, 102, 102, 106, 109, 115, 115, 128, 128, 134, 134, 134, 138, 138, 143, 149, 149, 156, 156, 159, 159, 165, 165, 165, 166, 167, 169, 174, 176, 176, 179, 180, 180, 180, 192, 194, 198, 198, 198, 198, 202, 204, 210, 210, 215, 218, 218, 220, 224, 225, 228, 235, 236, 236, 240, 246, 246, 251, 262, 262, 268, 271, 274, 274, 285, 315, 315, 315, 318, 322], "ζ = 1": [16, 34, 44, 44, 49, 59, 59, 64, 65, 67, 67, 68, 68, 68, 72, 73, 73, 77, 105, 105, 109, 117, 117, 120, 128, 128, 128, 128, 133, 136, 139, 144, 153, 153, 158, 159, 159, 159, 165, 165, 166, 167, 168, 170, 175, 175, 176, 178, 178, 180, 180, 185, 189, 189, 192, 196, 204, 204, 204, 211, 211, 216, 217, 219, 221, 222, 222, 223, 227, 230, 230, 240, 250, 250, 256, 256, 265, 270, 270, 279, 279, 298, 312, 312, 313, 313, 322]}, "(ζ, ζ, 0)": {"ζ = 0": [0, 0, 0, 30, 30, 59, 59, 59, 65, 65, 65, 75, 75, 75, 75, 76, 76, 76, 100, 100, 100, 109, 109, 109, 133, 133, 133, 137, 137, 137, 142, 142, 152, 152, 152, 154, 154, 154, 166, 166, 166, 168, 168, 168, 168, 178, 178, 178, 179, 179, 179, 193, 193, 193, 198, 198, 198, 203, 209, 219, 219, 219, 221, 221, 221, 224, 224, 224, 231, 232, 241, 241, 253, 253, 253, 265, 265, 265, 267, 267, 267, 269, 316, 316, 316, 322, 322], "ζ = 1/2*": [26, 27, 34, 40, 47, 59, 60, 61, 65, 66, 68, 70, 70, 71, 71, 74, 77, 78, 100, 104, 109, 113, 116, 121, 124, 128, 128, 132, 136, 137, 145, 145, 145, 146, 157, 157, 161, 161, 162, 165, 165, 168, 168, 170, 176, 176, 176, 178, 180, 180, 183, 186, 192, 192, 197, 198, 198, 203, 204, 208, 212, 212, 215, 217, 218, 223, 224, 227, 229, 232, 243, 244, 246, 251, 251, 261, 263, 267, 269, 274, 275, 294, 308, 314, 318, 319, 320], "ζ = 1": [16, 34, 44, 44, 49, 59, 59, 64, 65, 67, 67, 68, 68, 68, 72, 73, 73, 77, 105, 105, 109, 117, 117, 120, 128, 128, 128, 128, 133, 136, 139, 144, 153, 153, 158, 159, 159, 159, 165, 165, 166, 167, 168, 170, 175, 175, 176, 178, 178, 180, 180, 185, 189, 189, 192, 196, 204, 204, 204, 211, 211, 216, 217, 219, 221, 222, 222, 223, 227, 230, 230, 240, 250, 250, 256, 256, 265, 270, 270, 279, 279, 298, 312, 312, 313, 313, 322]}, "(ζ, ζ, ζ)": {"ζ = 0": [0, 0, 0, 30, 30, 59, 59, 59, 65, 65, 65, 75, 75, 75, 75, 76, 76, 76, 100, 100, 100, 109, 109, 109, 133, 133, 133, 137, 137, 137, 142, 142, 152, 152, 152, 154, 154, 154, 166, 166, 166, 168, 168, 168, 168, 178, 178, 178, 179, 179, 179, 193, 193, 193, 198, 198, 198, 203, 209, 219, 219, 219, 221, 221, 221, 224, 224, 224, 231, 232, 241, 241, 253, 253, 253, 265, 265, 265, 267, 267, 267, 269, 316, 316, 316, 322, 322], "ζ = 1/4*": [23, 23, 29, 29, 39, 58, 58, 63, 64, 64, 68, 72, 72, 72, 74, 75, 75, 78, 100, 100, 106, 111, 113, 113, 128, 132, 132, 133, 137, 137, 142, 142, 147, 147, 154, 158, 158, 158, 163, 166, 166, 167, 167, 171, 171, 174, 178, 178, 180, 180, 180, 195, 195, 195, 197, 198, 198, 204, 206, 208, 208, 215, 218, 218, 220, 229, 229, 231, 232, 232, 237, 241, 241, 252, 252, 264, 264, 265, 269, 271, 271, 284, 312, 317, 317, 321, 321], "ζ = 1/2": [27, 27, 36, 36, 52, 55, 55, 65, 66, 66, 67, 67, 70, 71, 74, 75, 75, 80, 100, 100, 114, 116, 116, 116, 128, 131, 131, 131, 134, 134, 144, 144, 145, 147, 147, 160, 160, 161, 165, 165, 167, 168, 168, 170, 176, 176, 180, 180, 180, 184, 184, 185, 185, 189, 196, 198, 198, 203, 205, 209, 209, 211, 216, 216, 222, 228, 228, 232, 232, 233, 233, 238, 238, 257, 257, 262, 262, 266, 270, 273, 273, 299, 301, 318, 318, 319, 319]}}, "density_of_states": {"bin_width_cm-1": 20, "percent_of_modes": [0, 4, 4, 13, 0, 6, 8, 7, 14, 9, 10, 7, 5, 6, 1, 5, 1]}, "mean_frequency_cm-1": 169, "mean_frequency_by_element_cm-1": {"Th": 64, "Mg": 196}, "debye_temperature_of_the_mean_frequency_K": 324, "widest_gap_cm-1": 19, "branch_groups": [{"branches": 18, "range_cm-1": [0, 80], "kinetic_energy_percent": {"Th": 94}}, {"branches": 69, "range_cm-1": [99, 322], "kinetic_energy_percent": {"Mg": 98}}], "zero_point_energy_meV_per_atom": 31.4, "vibrational_free_energy_meV_per_atom": {"50 K": 31, "100 K": 26, "200 K": 7, "298 K": -24, "600 K": -161, "1000 K": -401}, "vibrational_entropy_J_per_K_mol_atoms": {"50 K": 4.3, "100 K": 12.1, "200 K": 25.3, "298 K": 34.3, "600 K": 51.2, "1000 K": 63.8}, "isochoric_heat_capacity_J_per_K_mol_atoms": {"50 K": 7.3, "100 K": 15.6, "200 K": 21.7, "298 K": 23.4, "600 K": 24.5, "1000 K": 24.8}, "isochoric_specific_heat_at_298_K_J_per_g_K": 0.348, "mean_on_site_force_constant_N_per_m": {"Th": 65, "Mg": 60}, "rms_displacement_along_one_axis_at_298_K_Å": {"Th": 0.115, "Mg": 0.113}, "rms_displacement_along_one_axis_at_0_K_Å": {"Th": 0.037, "Mg": 0.063}}, "ground_state": {"method": "r²SCAN", "program": "dft", "energy_above_hull_meV_per_atom": 0, "magnetic_order": "none"}, "notes_on_the_results": {"notes": ["The zone's boundary is listed only where a wave doubles the cell. The softest mode there has 95% of its kinetic energy on Th, and moves the atoms mostly across the wavevector. Th moves furthest."]}, "run_times": {"this_property": ["r²SCAN single point, 29 runs: from 27 s (29 atoms, 128 k-points) to 8.0 min (58 atoms, 64 k-points) on 16 vCPUs, summing to 1.8 h.", "r²SCAN single point, 8 runs (58 atoms, 256 k-points): 10 to 17 min each on 32 vCPUs (Intel Xeon), summing to 1.9 h.", "phonopy, phonon spectrum and thermal properties from given force constants (29 atoms): 2 s on 4 vCPUs (Intel Xeon).", "phonopy, phonon density of states from given force constants (29 atoms): 2 s on 4 vCPUs (Intel Xeon).", "phonopy, phonon dispersion from given force constants (29 atoms): 1 s on 4 vCPUs (Intel Xeon).", "Together these used 89 vCPU-hours."]}}